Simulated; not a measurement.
{"step": "SiCl2* → SiCl* + Cl*", "face": "CoSi(100)", "about": "Part of a network of reactions for the thermal atomic layer deposition of CoSi on itself. The slab was cut from the crystal at rev-vdW-DF2's lattice (a = 4.419 Å), and is 7.5 Å thick, with its lowest 50% of atoms held and Co and Si outermost. In rev-vdW-DF2 it had the lowest surface energy, by only 1 to 3%, of 29 endings of 6 low-index faces that aren't polar, each in its smallest cell, at chemical potentials midway between those of the film's equilibria with its two neighbouring solids. In rev-vdW-DF2's tests of this slab with Cl, CO and an adatom, a finer k-mesh than the energies' moved an energy of adsorption by up to 0.008 eV (0.5%), a wider cell (where the site was the same) by 0.005 eV (0.3%), and more held layers by 0.01 eV (0.7%), where the percentages are of those energies' mean size. The clean slab has no moment in rev-vdW-DF2, but r²SCAN+rVV10 has a magnetic state that is 20 meV an atom lower, which isn't used.", "method": "Plane-wave PAW DFT in our DFT code. rev-vdW-DF2 made the structures and vibrations, from starts that learned potentials proposed, and r²SCAN+rVV10, optB88-vdW and RPBE are single points on those structures. optB88-vdW is close kin to rev-vdW-DF2, so their agreement shows little, and RPBE has no dispersion, so it binds large fragments too weakly. A star marks what is adsorbed. Each fragment is alone in its cell on a clean face, where a film that grows is crowded and rough. Energies are electronic, with no zero-point energy unless they say so. The slab is Co48Si48, with its lowest 48 atoms held, in a cell of 1.17 nm² by 25 Å, with a dipole correction. Its k-mesh is 2×2 shifted for structures and 3×3 for energies, which are extrapolated from a Gaussian smearing of 0.2 eV. Each energy had a search for lower electronic states. rev-vdW-DF2's also tested for a magnet, and the other methods have spin only where it found one. Wavenumbers are with the slab held still, so by the reduced mass the stretch of a bond to one of its atoms is too low, by up to about half where that atom is much the lighter. Reactants and products are each at their lowest found, and apart, from runs that aren't among those timed here. Free molecules and solids were relaxed in rev-vdW-DF2 too, in cells and meshes of their own, and each method has one cutoff for them and the slab. Atoms count as bonded within 1.22 times the sum of their covalent radii plus 0.1 Å, and hollows of different stacking aren't told apart.", "search": "The learned potential PET-MAD began 18 scans and 40 guesses with the bonds half made, and refined the lowest, which it also tried at 24 other places. Another learned potential climbed from 32 copies of the lowest tops. DFT tried 4 of the lowest paths, and a lower one may exist. Moves between sites and conformers are taken to be faster than the step. One calculator jumped between all these structures, which is the likely cause of any warning on its trajectory's energy.", "known_errors": ["Against 15 barriers of small molecules on Ru, Rh, Ir and NiAl, derived from measurements (three are those of functionals that match molecular beams, one of them RPBE), the mean absolute error was 0.41 eV (46% of the mean size) in rev-vdW-DF2, 0.50 (55%) in r²SCAN+rVV10, 0.35 (39%) in optB88-vdW and 0.16 (18%) in RPBE. On average rev-vdW-DF2 put the 7 from the gas 0.56 eV (77%) too low, the 5 splittings on the surface 0.29 eV (31%) too low and the 3 recombinations 0.28 eV (22%) too high. In rev-vdW-DF2, 29 differences between them of over 0.2 eV (0.87 on average) were 58% off, and 86% had the right sign. So rev-vdW-DF2 missed our pass mark (0.2 eV and 25%, with differences under 50% off and 85% right in sign). RPBE met it. Trends between faces are barely tested. No measured case had a halogen, a precursor or a large ligand, or was on Mo or a silicide.", "A random 162 steps were searched again on PET-MAD alone, about three times as hard and from another seed. In rev-vdW-DF2 its top was over 0.1 eV lower (about 14% of a typical barrier) in 24, and that much higher in 11. Only 10 of the lower ones were converged saddles that lead to the products, and those were at most 0.5 eV lower.", "As a test of the program alone, VASP made r²SCAN+rVV10 single points on the same structures for 1099 steps of smaller fragments without spin. Its barriers differed from our DFT code's by a mean 0.004 eV (0.6% of their mean size), and by at most 0.03."], "outcome": "The top is a saddle that was converged on DFT's forces, with a negative curvature along its mode. DFT relaxations from its two sides gave the structures before and after it. Those could stop at 0.05 eV/Å, so either may be a shelf and no true minimum.", "top_above_the_reactants_eV": {"rev-vdW-DF2": 0.23, "r²SCAN+rVV10": 0.23, "optB88-vdW": 0.22, "RPBE": 0.19, "range": "0.04 eV, 18% of their mean size (0.01 eV without RPBE)"}, "top_above_the_free_molecule_eV": {"rev-vdW-DF2": -2.19, "r²SCAN+rVV10": -2.66, "optB88-vdW": -2.07, "RPBE": -1.36, "range": "1.30 eV, 63% of their mean size (0.59 eV without RPBE)", "signs": "agree"}, "reaction_energy_eV": {"rev-vdW-DF2": -0.06, "r²SCAN+rVV10": 0.01, "optB88-vdW": -0.06, "RPBE": -0.01, "range": "0.07 eV, of values near zero (0.07 eV without RPBE)", "signs": "too near zero to tell"}, "rates": {"about": "By transition-state theory, at kT/h over the highest in free energy of the top and the two sides, with no tunnelling, diffusion or count of equivalent paths. Where two fragments meet, a constant is per site, and is to be multiplied by both coverages. The adsorbate's atoms vibrate harmonically on a rigid slab, with imaginary modes and those under 50 cm⁻¹ raised to that, which understates the entropy of what is loosely bound.", "°C": [200, 300, 400], "forward": {"rev-vdW-DF2_zero_point_change_to_the_top_eV": 0.0, "rev-vdW-DF2_prefactor_over_the_top_at_300_°C_per_s": "3.1e+12", "log10_rate_constant_per_s": {"rev-vdW-DF2": [10.0, 10.5, 10.8], "r²SCAN+rVV10": [10.1, 10.5, 10.8], "optB88-vdW": [10.2, 10.6, 10.9], "RPBE": [10.5, 10.8, 11.1], "range": [0.5, 0.3, 0.3], "range_without_RPBE": [0.2, 0.1, 0.1]}}, "backward": {"rev-vdW-DF2_zero_point_change_to_the_top_eV": 0.01, "rev-vdW-DF2_prefactor_over_the_top_at_300_°C_per_s": "3.0e+12", "log10_rate_constant_per_s": {"rev-vdW-DF2": [9.2, 9.8, 10.2], "r²SCAN+rVV10": [10.1, 10.5, 10.8], "optB88-vdW": [9.3, 9.9, 10.2], "RPBE": [10.2, 10.6, 10.9], "range": [1.0, 0.8, 0.7], "range_without_RPBE": [0.9, 0.7, 0.6]}}, "from_the_gas": {"about": "Of an ideal gas that is trapped at every collision, and then either leaves or takes this step, on 15 sites a nm².", "collisions_per_site_and_s_at_10_Pa": [8100.0, 7400.0, 6800.0], "log10_chance_per_collision": {"rev-vdW-DF2": [0.0, 0.0, 0.0], "r²SCAN+rVV10": [0.0, 0.0, 0.0], "optB88-vdW": [0.0, 0.0, 0.0], "RPBE": [0.0, 0.0, 0.0], "range": [0.0, 0.0, 0.0], "range_without_RPBE": [0.0, 0.0, 0.0]}}}, "in_rev-vdW-DF2": {"apart": {"SiCl2*": "Cl to 1 Co; Si to 2 Co and 1 Si", "Cl*": "Cl to 1 Co and 1 Si", "SiCl*": "Si to 2 Co and 3 Si; Cl to 1 Co"}, "along_the_path": {"before": {"eV_against_the_top_on_the_structures_mesh": -0.17, "parting_Cl1–Si2_Å": 2.32, "bonded": "Cl to 1 Co; Si to 2 Co and 2 Si"}, "top": {"eV_against_the_top_on_the_structures_mesh": 0.0, "parting_Cl1–Si2_Å": 3.58, "bonded": "Cl to 1 Co and 1 Si; Si to 3 Co and 1 Si"}, "after": {"eV_against_the_top_on_the_structures_mesh": -0.09, "parting_Cl1–Si2_Å": 3.83, "bonded": "Cl to 1 Co and 1 Si; Si to 2 Co and 2 Si"}}, "at_the_top": {"bonds_to_the_slab_Å": {"Cl1–Co(s)": [2.27], "Cl1–Si(s)": [2.32], "Si2–Co(s)": [2.19, 2.4, 2.59], "Si2–Si(s)": [2.26]}, "own_bonds_Å": {"Si2–Cl3": 2.06}, "bader_charge_e": -0.4, "bader_charges_e": {"Cl1": -0.59, "Si2": 0.9, "Cl3": -0.71}, "work_function_eV": {"clean": 4.79, "with_it": 5.04}, "d_band_centre_of_the_bonded_atoms_when_clean_eV": -1.12, "largest_move_of_a_slab_atom_Å": 0.35, "wavenumbers_cm-1": "30 56 75 104 132 211 247 291 589", "structure_Å": "Cl1 0.00 0.00 1.98; Si2 -3.15 -1.54 1.24; Cl3 -3.09 -1.08 3.24; Si(s) -1.15 0.67 0.07; Co(s) 1.00 -0.50 0.01; Co(s) -2.64 -0.91 -0.80; Si(s) -4.53 -2.78 -0.04; Co(s) -2.26 -3.41 0.03; Co(s) -5.17 -0.50 -0.01"}}, "notes": ["No barrier was sought between the gas and its adsorbed state."], "doubts": ["Some of these results are doubtful; see the notes after them."], "notes_on_the_results": {"doubts": ["On a rigid slab the saddle has no imaginary mode, so its lowest one is left out of the rates."]}, "run_times": ["a search for a fragment's poses with the learned potential PET-MAD (99 atoms): 588 s on 16 vCPUs (AMD EPYC).", "a search for a step's saddles with the learned potential PET-MAD (99 atoms): 1,415 s on 16 vCPUs (AMD EPYC).", "rev-vdW-DF2 search for a saddle and its ends in our DFT code, with the learned potential PET-MAD choosing the steps, 2 runs (99 atoms): 692 to 840 s each on 16 vCPUs (AMD EPYC).", "rev-vdW-DF2 relaxation of a slab in our DFT code (96 atoms): 26 s on 16 vCPUs (AMD EPYC).", "rev-vdW-DF2 single point on a slab in our DFT code, with a search for lower electronic states, 3 runs (96 to 99 atoms): 18 to 620 s each on 16 vCPUs (AMD EPYC).", "r²SCAN+rVV10 single point on a slab in our DFT code, with a search for lower electronic states, 2 runs (96 to 99 atoms): 173 s each on 16 vCPUs (AMD EPYC).", "optB88-vdW single point on a slab in our DFT code, with a search for lower electronic states, 2 runs (96 to 99 atoms): 42 to 53 s each on 16 vCPUs (AMD EPYC).", "RPBE single point on a slab in our DFT code, with a search for lower electronic states, 2 runs (96 to 99 atoms): 36 to 50 s each on 16 vCPUs (AMD EPYC).", "searches for saddles and their ends with a learned potential, and not DFT (99 atoms): 27 s on one shared H100.", "rev-vdW-DF2 force constants of an adsorbate by finite differences in our DFT code (99 atoms): 371 s on 16 vCPUs (AMD EPYC)."]}